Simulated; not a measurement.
{"formula": "Li2MnBr6", "space_group": "R-3", "property": "refractive index and optical absorption", "method": {"name": "r²SCAN+U+rVV10 by independent particles, moved to HSE06's gap, without excitons, local fields, phonons or spin–orbit coupling", "program": "dft", "known_error": "We have no test on magnets, and in our tests on 54 other crystals with direct gaps over 1.2 eV, it missed the refractive index measured below the gap by 3% on average."}, "notes": ["In a magnet one shift for all transitions is crude, and those within an ion's own shell, which colour many such crystals, are missing. Local fields would lower the index and the absorption most for light polarised perpendicular to its layers. In our tests on four layered semiconductors, that index less the one within the layers was 0.2 to 0.6 too high, so a large birefringence may be half the real one, and a small one many times too small or of the wrong sign.", "HSE06 can hold up moments and open a false gap in a compound that is really a metal, as many with one d electron or a mixed valence are.", "The onsets share the error of HSE06's gap. In our tests on 44 magnetic insulators of 3d metals, HSE06 missed the measured gap, mostly an edge of absorption, by 0.7 eV on average, and was usually too wide.", "Coordinates of k are in the reciprocal axes of the conventional cell.", "The remaining notes are on the crystal's structure and ground state.", "In our tests on five chlorides and bromides, the gap in r²SCAN with a U was up to 1.5 eV too narrow.", "r²SCAN+U+rVV10 can choose the wrong magnetic order, or give one to a crystal that really has none."], "structure": {"cell": {"a": 6.501, "c": 18.096}, "sites": [["Li", "6c", 0, 0, 0.331], ["Mn", "3a", 0, 0, 0], ["Br", "18f", 0.0069, 0.3135, 0.0801]], "relaxed_in": "r²SCAN+U+rVV10 (U = 1.7 eV on Mn)", "starting_structure": "a calculated one, made by putting other elements into a structure from the Materials Project or the Crystallography Open Database and relaxing it with the learned potential PET-OMat"}, "values": {"refractive_index_at_long_wavelengths": 2.52, "electronic_permittivity": 6.35, "refractive_index_at_589_nm": 1.96, "refractive_index_at_589_nm_by_polarisation": {"across c": 1.91, "along c": 2.06}, "birefringence_at_long_wavelengths": 0.033, "birefringence_at_589_nm": 0.156, "abbe_number": null, "onset_of_direct_absorption_at_1_per_μm_eV": 1.44, "onset_above_band_gap_eV": 0.33, "onset_of_direct_absorption_at_10_per_μm_eV": 1.52, "direct_absorption_at_589_nm_per_μm": 28, "efficiency_of_an_ideal_solar_cell_0.5_μm_thick_by_direct_absorption_percent": 23.2}, "ground_state": {"method": "r²SCAN+U+rVV10", "program": "dft", "energy_above_hull_meV_per_atom": 59, "magnetic_order": "ferromagnetic"}, "notes_on_the_results": {"notes": ["Every transition is moved up by 0.63 eV, which makes the least direct gap 1.44 eV, as in HSE06. The band gap in HSE06 is 1.11 eV, and without phonons nothing is absorbed between the two.", "The transition across r²SCAN+U+rVV10's least direct gap, at a point near k = (0.34, −0.14, 0.49), is weak: its Kane energy 2|p|²/m is 0.17 eV, as a mean over polarisations (0.08 across c and 0.35 along c). The first transition at that point whose mean Kane energy is 1 eV or more lies 1.83 eV higher. But absorption is strong just above that gap, so the transition across the least direct gap doesn't describe the edge.", "Up to 8 eV, the mean ε₂, smoothed by 0.1 eV, has peaks of 8.5 at 1.7 eV, 4.9 at 4.2 eV, 1.1 at 6.1 eV and 1.0 at 6.8 eV.", "Light of 589 nm lies above the direct gap, so the index there is the real part of a complex one, which we haven't tested and which can change fast with the wavelength. The mean index doesn't rise from 656 nm to 486, where it is 2.45 and 1.78, so it has no Abbe number.", "Sunlight (AM1.5G) offers 44.0 mA/cm² above the band gap of 1.11 eV, of which a film 500 nm thick on a mirror, with no reflection at its front, absorbs 31.3 by direct transitions. With only the radiative loss of a perfect absorber with that gap, a film's efficiency would be 23.2%. With so indirect a gap a real film also absorbs with a phonon's help, as silicon does, and could be far more efficient.", "The remaining notes are on the crystal's structure and ground state.", "An estimate puts this formula's other structure higher. It rests on a stored DFT result in the DFT code's r²SCAN+U, shifted by a fit to the scale of the DFT code's r²SCAN+U+rVV10. Only the shift depends on a structure that a learned potential relaxed."]}, "run_times": {"this_property": ["HSE06 single point with band energies (9 atoms, 50 k-points, bands at 4 k-points, spin-polarised): 16 s on 16 vCPUs (AMD EPYC).", "r²SCAN+U+rVV10 single point with independent-particle optics (9 atoms, 256 k-points, 79 bands, k·p interpolation between the k-points, spin-polarised): 17 s on 16 vCPUs (AMD EPYC).", "r²SCAN+U+rVV10 single point with independent-particle optics (9 atoms, 256 k-points, 1 k-point for the optics, 19 empty bands, spin-polarised): 43 s on 16 vCPUs (Intel Xeon).", "Together these used 20 vCPU-minutes."]}}